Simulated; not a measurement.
{"material": "amorphous Ca₄₀Al₃₃Si₂₇ oxide", "nominal_atomic_percent": {"Al": 13.55, "Ca": 16.43, "O": 58.93, "Si": 11.09}, "how_its_cells_were_made": "The learned potential PET-MAD-S 1.6 cooled 6 melts of about 100 atoms (starting temperature 3300 to 4000 K) at 73 to 88 K/ps, with its pressure corrected to DFT's, to 45% of their starting temperature, and then to 300 K in a few ps. VASP, in r²SCAN+rVV10 without spin, then relaxed each glass's atoms and volume at 0 K. Springs kept the hot anions from pairing. So fast a quench leaves more disorder than a real glass has, and the composition may really crystallise or unmix.", "cell": "Number 6 of 6. One cell's values scatter about the glass's.", "atoms_in_the_cell": {"Al": 14, "Ca": 17, "O": 60, "Si": 11}, "structure": {"method": "A learned potential's quench, last relaxed in r²SCAN+rVV10 by our DFT code.", "cubic_cell_side_angstrom": 11.005, "positions_angstrom": {"Al": [[5.38, 8.17, 0.44], [3.92, 3.94, 10.93], [5.21, 4.64, 6.09], [7.79, 10.3, 10.61], [5.02, 10.6, 1.22], [9.04, 8.12, 9.01], [0.33, 10.27, 8.83], [6.17, 1.2, 6.01], [4.65, 1.15, 9.94], [9.58, 1.63, 10.55], [5.79, 2.26, 1.44], [6.52, 5.97, 10.77], [9.8, 4.6, 10.51], [3.19, 2.28, 5.52]], "Ca": [[3.33, 10.79, 6.99], [9.96, 7.57, 0.81], [0.38, 1.88, 7.61], [9.89, 4.23, 2.56], [6.89, 6.55, 3.49], [0.97, 8.6, 6.2], [6.01, 9.94, 3.97], [1.65, 0.87, 0.29], [9.27, 0.58, 2.7], [3.9, 6.52, 8.91], [8.87, 3.37, 6.0], [5.91, 9.29, 8.27], [8.63, 9.53, 6.23], [3.13, 8.06, 3.19], [6.76, 3.57, 9.02], [3.21, 4.4, 3.11], [1.74, 5.2, 6.1]], "O": [[3.67, 8.2, 10.73], [3.92, 8.58, 7.15], [2.18, 6.25, 2.2], [9.35, 0.89, 6.94], [4.94, 3.5, 7.51], [8.68, 0.48, 0.51], [10.62, 4.36, 8.92], [9.33, 5.68, 7.03], [7.0, 2.29, 4.83], [6.13, 9.86, 11.0], [8.04, 5.07, 10.55], [3.55, 3.97, 5.33], [6.98, 1.9, 7.41], [4.61, 6.2, 6.65], [2.59, 7.17, 5.28], [10.14, 9.17, 8.18], [4.76, 0.19, 8.55], [9.91, 6.68, 9.48], [6.0, 2.0, 10.69], [3.57, 2.65, 9.67], [7.77, 10.71, 8.86], [4.27, 3.22, 1.47], [8.62, 8.78, 10.57], [2.44, 4.85, 0.03], [2.69, 4.69, 8.19], [6.94, 5.04, 6.85], [6.59, 10.51, 6.08], [2.67, 2.17, 7.25], [6.12, 6.75, 1.29], [5.78, 0.71, 2.29], [10.18, 8.43, 5.01], [1.26, 7.33, 11.0], [5.72, 4.59, 4.29], [1.19, 10.69, 7.4], [2.0, 9.35, 1.52], [8.3, 9.67, 3.68], [9.0, 7.16, 2.79], [1.71, 9.67, 4.05], [4.5, 1.14, 5.47], [4.85, 9.06, 2.01], [10.1, 2.28, 3.92], [10.9, 5.43, 0.8], [10.56, 9.15, 2.48], [0.73, 6.59, 7.5], [1.78, 1.81, 4.63], [7.0, 3.21, 2.28], [7.8, 7.66, 7.86], [0.98, 4.09, 3.58], [9.96, 3.07, 0.44], [7.66, 7.26, 5.41], [1.49, 9.73, 10.04], [0.17, 3.42, 5.99], [10.94, 0.81, 9.72], [0.57, 0.46, 2.16], [3.8, 0.39, 0.27], [5.93, 7.39, 9.85], [5.21, 4.87, 10.22], [4.95, 8.01, 4.63], [8.27, 4.51, 4.11], [8.68, 2.2, 9.16]], "Si": [[6.96, 3.59, 3.84], [3.45, 3.31, 8.12], [0.52, 2.82, 4.49], [2.17, 8.68, 0.03], [4.06, 7.53, 5.9], [8.21, 1.07, 8.06], [10.51, 5.83, 8.19], [1.49, 5.89, 0.8], [0.98, 10.0, 2.69], [7.86, 6.41, 6.74], [9.45, 8.49, 3.59]]}}, "density": {"method": "The volume that VASP's r²SCAN+rVV10 gave after the learned potential's quench.", "known_error": "It was 4% from the measured density (root mean square) in 45 oxide glasses and dense films.", "g_per_cm3": 2.9}, "thermal_conductivity": {"method": "Calculated by the harmonic theory of Allen and Feldman, in r²SCAN+rVV10 without spin, by our plane-wave PAW DFT code. That relaxed the cell's atoms again at its volume, to 0.003 eV/Å, and found its force constants by perturbation theory, at 500 eV and Γ. They were interpolated to 4×4×4 wavevectors, with the long-ranged forces of the Born charges. A mode's diffusivity sums its couplings to the others by the heat flux, and we gave that sum's delta function a Gaussian's standard deviation of 1.2 meV, which is four spacings of the lower half of the modes. The modes have Bose–Einstein statistics, and the structure is frozen at every temperature. Anharmonicity, the long free paths of sound waves, any electrons' heat and a film's interfaces are left out.", "known_error": "It usually reads low, and it failed its check on films. For about 55 bulk oxide glasses at room temperature, it gave a median 0.8 of the measured value, and 0.65 to 1.1 for eight in ten. About a quarter of those were measured as diffusivities, which we multiplied by our own heat capacities. For 19 oxide and nitride films the median was 0.8 too, but that range was 0.5 to 1.6, and it predicted the changes between one laboratory's films no better than assuming none. In–Zn and In–Ga–Zn oxides read 0.45 to 0.75, and no oxide of Hf or Zr could be checked. Other temperatures are nearly unchecked, and the cold values can be much lower still, as Si₃N₄'s was at 100 K.", "at_300_k_w_per_m_k": 0.967, "along_x_y_and_z_at_300_k_w_per_m_k": [1.01, 1.0, 0.893], "by_temperature_w_per_m_k": {"100 K": 0.497, "150 K": 0.694, "200 K": 0.822, "250 K": 0.907, "300 K": 0.967, "400 K": 1.04, "500 K": 1.08, "600 K": 1.11}}, "dielectric_response": {"method": "Perturbation theory in r²SCAN+rVV10 by our DFT code, on a shifted 2×2×2 mesh, with the ions' part from the harmonic modes at Γ. One soft mode can dominate that part in a cell.", "known_error": "These weren't themselves checked against measurements. In 356 oxide cells both constants were a median 2% above those of a method in VASP, whose static constant erred by about 25% against measured oxides. That one was 1.6 to 1.8 times too high for five of nine films with much La or Zr, and only 0.4 to 0.6 of the four highest measured constants, those of Nb₂O₅, SrTa₂O₆, LaLuO₃ and a bismuth borate.", "electronic_dielectric_constant": 2.75, "static_dielectric_constant": 8.53, "mean_born_charges_e": {"Al": 2.61, "Ca": 2.35, "O": -1.82, "Si": 2.98}}, "run_times": ["r²SCAN+rVV10 relaxation, perturbation theory with a field and Allen–Feldman sums in our DFT code (102 atoms): 391 s on 16 vCPUs (AMD EPYC)."]}